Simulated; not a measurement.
{"formula": "LiAm(CO3)2", "space_group": "C2/c", "property": "magnetic ground state among collinear orders", "method": {"name": "r²SCAN", "program": "dft", "known_error": "On compounds of Ce, Yb and the actinides in our tests, it told rightly whether a magnet has a net moment or is an antiferromagnet in 29 of 41, and gave moments to 30 of 43 that have no magnetic order."}, "notes": ["The moments are spins alone, and a site's is that within a sphere whose radius is about 0.4 of its atom's shortest bond.", "The values with spin–orbit coupling rest on a further run, with no atom moved and the spins started along c. All the others leave it out.", "Nearly all the compounds of Am from which the hull is built are copies of like elements' compounds, so a missing competing phase is likelier than usual.", "A partly filled 5f shell has several states in r²SCAN, and a calculation can end in one that is up to 0.1 eV per atom above the lowest, with another gap and another ranking of the magnetic orders. In our tests against measurement, r²SCAN bound trivalent americium too weakly, by about 0.8 eV for each Am atom, and tetravalent by 0.4. So it can make americium divalent where it really isn't.", "The moments on americium are the spins alone, without the orbital moment. In trivalent americium, the usual kind, the orbital moment cancels the spin, so americium may really have no moment.", "r²SCAN puts the filled 5f levels of americium too high and the empty ones too low, so the real gap may be much wider than r²SCAN's, as it was by 1.5 to 2 eV in our tests of three dioxides.", "With spin–orbit coupling a gap in r²SCAN is usually too narrow, so it needn't be nearer the real one than the gap without."], "caution": "Some of these results are doubtful; see the notes after them.", "structure": {"cell": {"a": 9.946, "b": 7.786, "c": 6.779, "beta": 124.16}, "sites": [["Li", "4e", 0, 0.2502, 0.25], ["Am", "4e", 0, 0.8136, 0.25], ["C", "8f", 0.2308, 0.4474, 0.6299], ["O", "8f", 0.1202, 0.3354, 0.5591], ["O", "8f", 0.1199, 0.0822, 0.1931], ["O", "8f", 0.2048, 0.4065, 0.0282]], "relaxed_in": "r²SCAN", "starting_structure": "a guess, made by putting other elements into another crystal's structure, with its cell estimated from like compounds, by learned potentials and a fit to DFT's volumes"}, "values": {"magnetic_order": "ferromagnetic", "kind_of_order_is_decided_in_this_method": false, "net_moment_μB_per_formula_unit": 6.0, "magnetisation_T": 0.64, "site_moments_μB": {"Am": 5.6}, "with_spin_orbit": {"sizes_of_spin_moments_μB": {"Am": 5.42}, "net_spin_moment_μB_per_formula_unit": 5.83}, "without_it_on_the_same_k_points": {"sizes_of_spin_moments_μB": {"Am": 5.6}, "net_spin_moment_μB_per_formula_unit": 6.0}, "list_of_orders": [{"order": "parallel spins", "energy_meV_per_magnetic_atom": 0}, {"order": "spins opposed in none of the Am–Am pairs at 4.27 Å and half at 4.46 Å", "energy_meV_per_magnetic_atom": 0.9}, {"order": "spins opposed in half of the Am–Am pairs at 4.27 Å and half at 4.46 Å", "energy_meV_per_magnetic_atom": 1.2}, {"order": "spins opposed in half of the Am–Am pairs at 4.27 Å and none at 4.46 Å", "energy_meV_per_magnetic_atom": 1.6}, {"order": "spins opposed in all of the Am–Am pairs at 4.27 Å and all at 4.46 Å", "energy_meV_per_magnetic_atom": 2.2}]}, "ground_state": {"method": "r²SCAN", "program": "dft", "energy_above_hull_meV_per_atom": 0}, "notes_on_the_results": {"notes": ["By their coarse meshes of k-points, the list's energies can be several meV off.", "The magnetic order is undecided, since the lowest states are too close to rank with confidence. One of them has opposed spins and no net moment, and the values are for another.", "This is the lowest state found from ten collinear starts. The list's distances and energies, per Am, are from rougher runs with fewer k-points, on the structure relaxed from parallel spins. With the full k-points, and relaxed only where that promised a gain, the best other state lies 0.9 meV per Am higher. The gap depends on the order: in r²SCAN and on the same k-points, another state, with opposed spins and no net moment, has a gap that is 0.09 eV wider. In the rougher runs, an opposed order at +1.9 meV per Am has a gap in r²SCAN that is 0.19 eV wider than parallel spins'. The list leaves out further states, from +1.9 up."]}}